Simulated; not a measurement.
{"formula": "C12H10ClN3O4", "space_group": "P-1", "property": "band gap", "method": {"name": "HSE06, without phonons or spin–orbit coupling, but for the values that name the coupling", "program": "dft", "known_error": ""}, "notes": ["Coordinates of k are in the reciprocal axes of the conventional cell."], "structure": {"cell": {"a": 7.382, "b": 7.482, "c": 12.423, "alpha": 81.91, "beta": 87.57, "gamma": 59.63}, "sites": [["C", "2i", 0.086, 0.2224, 0.4662], ["C", "2i", 0.107, 0.209, 0.578], ["C", "2i", 0.1663, 0.1927, 0.0916], ["C", "2i", 0.2042, 0.2202, 0.9815], ["C", "2i", 0.181, 1.0084, 0.1418], ["C", "2i", 0.2261, 0.256, 0.4012], ["C", "2i", 0.2623, 0.2339, 0.6217], ["C", "2i", 0.2716, 0.2439, 0.7408], ["C", "2i", 0.2551, 0.0605, 0.9189], ["C", "2i", 0.2388, 0.8498, 0.0784], ["C", "2i", 0.2754, 0.8716, 0.9686], ["C", "2i", 0.3955, 0.2641, 0.5479], ["H", "2i", -0.0021, 0.8174, 0.3674], ["H", "2i", 0.0362, 0.7922, 0.57], ["H", "2i", 0.1236, 0.3201, 0.1378], ["H", "2i", 0.1931, 0.3647, 0.9445], ["H", "2i", 0.1483, 0.987, 0.2267], ["H", "2i", 0.2168, 0.2704, 0.3132], ["H", "2i", 0.2989, 0.6245, 0.7256], ["H", "2i", 0.2899, 0.9588, 0.7697], ["H", "2i", 0.3161, 0.7452, 0.9223], ["H", "2i", 0.4138, 0.7216, 0.6523], ["O", "2i", 0.2658, 0.3948, 0.7732], ["O", "2i", 0.1977, 0.6416, 0.2219], ["O", "2i", 0.2982, 0.7548, 0.7026], ["O", "2i", 0.3189, 0.5108, 0.0729], ["N", "2i", 0.2791, 0.0793, 0.8062], ["N", "2i", 0.2535, 0.654, 0.1277], ["N", "2i", 0.381, 0.2731, 0.4416], ["Cl", "2i", 0.4007, 0.7139, 0.4044]], "relaxed_in": "r²SCAN+rVV10", "starting_structure": "a measured one from the Crystallography Open Database"}, "values": {"band_gap_eV": 3.03, "gap_type": "indirect, but nearly direct", "valence_top_at": "zone-boundary point k = (0.5, 0, 0)", "conduction_bottom_at": "zone-boundary point k = (0.5, 0.5, 0)", "least_direct_gap_eV": 3.05, "least_direct_gap_at": "zone-boundary point k = (0.5, 0.5, 0.5)", "band_gap_with_spin_orbit_eV": 3.03}, "ground_state": {"method": "r²SCAN+rVV10", "program": "dft", "energy_above_hull_meV_per_atom": 347, "band_gap_eV": 2.22, "magnetic_order": "none"}, "notes_on_the_results": {"notes": ["Spin–orbit coupling doesn't change the gap in r²SCAN on this structure, and so is taken not to change HSE06's.", "The remaining notes are on the crystal's structure and ground state.", "Its volume ends 8% smaller than in the measured structure from which it began. The calculation leaves out thermal and zero-point expansion."]}, "run_times": {"this_property": ["HSE06 single point with band energies (60 atoms, 18 k-points, bands at 6 k-points): 43 s on 32 vCPUs (Intel Xeon).", "r²SCAN single point, 2 runs (60 atoms): 10 s (18 k-points) and 31 s (75 k-points) on 16 vCPUs (Intel Xeon).", "r²SCAN single point with band energies, 2 runs (60 atoms, 18 k-points): 26 s (bands at 51 k-points) and 35 s (bands at 90 k-points) on 16 vCPUs (Intel Xeon).", "r²SCAN+SOC single point with band energies (60 atoms, 18 k-points, with a search for the band edges over many further k-points): 66 s on 16 vCPUs (Intel Xeon).", "Together these used 68 vCPU-minutes.", "Of these, the runs added for a study of the band edges with spin–orbit coupling (methods run: r²SCAN, r²SCAN+SOC) used 45 vCPU-minutes.", "A calculation may also rest on runs that weren't added for it."]}}